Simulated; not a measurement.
{"formula": "CeNi2Sb2", "space_group": "P4/nmm", "property": "altermagnetism and spin splitting", "method": {"name": "r²SCAN", "program": "dft", "known_error": "Its classing of a given order agreed with a second analysis for all 137 antiferromagnets in our tests, so it is as sure as the calculated order and structure."}, "notes": ["These values belong to the calculated collinear order, which may well not be the real one, and another order would have others.", "In the calculated order, spins are opposed in half of the Ce–Ce pairs at 4.48 Å and in half at 5.69 Å. The real crystal's pattern can be another.", "The values leave out spin–orbit coupling.", "The remaining notes are on the crystal's structure and ground state.", "r²SCAN leaves the 4f electron of trivalent Ce at the Fermi level, which can make an insulator a metal. A partly filled 4f shell has several states in r²SCAN, and a calculation can end in one that is up to 0.1 eV per atom above the lowest.", "r²SCAN can give a metal moments that are too large, or that the real one lacks, and can choose the wrong order."], "caution": "The crystal's structure or ground state is in some doubt; see the notes after the results.", "structure": {"origin_choice": 2, "cell": {"a": 4.48, "c": 9.905}, "sites": [["Ce", "2c", 0.25, 0.25, 0.2387], ["Ni", "2a", 0.75, 0.25, 0], ["Ni", "2c", 0.25, 0.25, 0.6206], ["Sb", "2b", 0.75, 0.25, 0.5], ["Sb", "2c", 0.25, 0.25, 0.8733]], "relaxed_in": "r²SCAN", "starting_structure": "a calculated one from the Materials Project"}, "values": {"is_altermagnet": false, "largest_spin_moment_within_a_sphere_μB": 0.99}, "ground_state": {"method": "r²SCAN", "program": "dft", "energy_above_hull_meV_per_atom": 0, "magnetic_order": "antiferromagnetic", "kind_of_order_is_decided_in_this_method": false}, "notes_on_the_results": {"notes": ["It isn't an altermagnet, since a translation takes one spin's atoms to the other's, which makes the two spins' bands the same at every k-point. None of the orders that were searched is one.", "The remaining notes are on the crystal's structure and ground state.", "The magnetic order is undecided, since the lowest states are too close to rank with confidence.", "In its magnetic order, a distortion strains the crystal by up to 0.5% and shifts atoms by up to 0.02 Å, which is averaged out in the structure that is given."]}}